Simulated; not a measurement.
{"formula": "Ag2PtI6", "space_group": "P-31m", "property": "effective masses", "method": {"name": "r²SCAN+rVV10 without spin–orbit coupling or phonons, as the bare bands' conductivity masses, averaged over each edge's carriers at 300 K", "program": "The DFT code and BoltzTraP2 26.3.1"}, "notes": ["A carrier's mass is the harmonic mean over directions.", "The distance to the next band is the least at one k-point, among the states within 0.1 eV of the edge.", "Spin–orbit coupling on its heavy atoms can change the masses markedly.", "The remaining notes are on the crystal's structure and ground state.", "r²SCAN+rVV10 puts Cu's and Ag's filled d levels too high, so such a compound's gap is typically 1 to 2 eV too narrow, and can close."], "caution": "Some of these results are doubtful; see the notes after them.", "structure": {"cell": {"a": 7.253, "c": 6.808}, "sites": [["Ag", "2c", "1/3", "2/3", 0], ["Pt", "1a", 0, 0, 0], ["I", "6k", 0.3, 0, 0.2335]], "relaxed_in": "r²SCAN+rVV10", "starting_structure": "a calculated one, made by putting other elements into a structure from the Materials Project or the Crystallography Open Database and relaxing it with the learned potential PET-OMat"}, "values": {"electron_mass_mₑ": 1.8, "electron_masses_by_direction_mₑ": {"in the ab plane": 2.6, "along c": 1.1}, "electron_density_of_states_mass_mₑ": 4.6, "effective_density_of_conduction_states_at_300_K_per_cm3": 2.5e+20, "conduction_bottom_at": "L", "distance_to_the_next_conduction_band_eV": 0.0, "hole_mass_mₑ": 2.1, "hole_masses_by_direction_mₑ": {"in the ab plane": 2.2, "along c": 1.8}, "hole_density_of_states_mass_mₑ": 7.0, "effective_density_of_valence_states_at_300_K_per_cm3": 4.7e+20, "valence_top_at": "M", "distance_to_the_next_valence_band_eV": 0.0}, "ground_state": {"method": "r²SCAN+rVV10", "program": "dft", "energy_above_hull_meV_per_atom": 7, "magnetic_order": "none"}, "notes_on_the_results": {"notes": ["The gap of these bands, 0.59 eV, is well under HSE06's with spin–orbit coupling, 1.15, so their edges may be other states than the real ones, or have other shapes."], "on_the_method": {"known_error": "These bands' gap is far from HSE06's, which our tests don't cover, and a light band's mass can then be off by a factor of two or more."}}, "run_times": {"this_property": ["r²SCAN+rVV10 single point with band energies, 2 runs (9 atoms, 96 k-points): 26 s (bands at 17 k-points) and 31 s (bands at 34 k-points) on 4 vCPUs (Intel Xeon).", "r²SCAN+rVV10 single point with band energies, 4 runs (9 atoms, 96 k-points): from 10 s (bands at 199 k-points) to 20 s (bands at 320 k-points) on 16 vCPUs, summing to 52 s.", "BoltzTraP2, band interpolation and Boltzmann transport (9 atoms, 6 bands, 463 irreducible k-points): 16 s on 4 vCPUs (AMD EPYC).", "Together these used 19 vCPU-minutes."]}}